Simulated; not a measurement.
{"formula": "Ba4Ge2Bi5", "space_group": "P2/m", "property": "relaxed structure and formation energy", "method": {"name": "r²SCAN+rVV10", "program": "our DFT code"}, "notes": ["A learned potential took the relaxation's first steps, and DFT finished it. No distortion of lower symmetry was looked for, except any that an order of spins or orbitals brings, so the crystal may be unstable against one.", "The hull is built from a list of measured and predicted phases of these elements, in the same method. Most of those were relaxed by a learned potential and then loosely by DFT, which in a few left the potential's cell as it was.", "Without spin–orbit coupling, which lowers free atoms of Tl, Pb, Bi and Po, the cohesive energy is too high.", "The states at the Fermi level are averaged over about 0.1 eV.", "A label such as Ba1 counts that element's sites, in the structure's order.", "The formation energy is relative to bcc Ba, diamond Ge and rhombohedral Bi.", "Our list of phases has no other structure of this formula, so none was compared."], "values": {"formation_energy_eV_per_atom": -0.783, "energy_above_hull_meV_per_atom": 56, "cohesive_energy_eV_per_atom": 3.49, "band_gap_eV": 0.0, "states_at_fermi_level_per_eV_per_atom": 0.43, "unenhanced_sommerfeld_coefficient_mJ_per_K2_per_mol_of_atoms": 1.01, "density_g_per_cm3": 7.4, "volume_Å3_per_atom": 35.49, "magnetic_order": "none", "formation_energy_with_spin_orbit_eV_per_atom": -0.793, "band_gap_with_spin_orbit_eV": 0.0, "states_at_fermi_level_with_spin_orbit_per_eV_per_atom": 0.36, "dimensions_of_bonding": 3, "is_polar": false, "nearest_neighbours_Å": {"Ge–Ge": 2.51, "Ge–Bi": 2.86, "Bi–Bi": 3.15, "Ba–Bi": 3.54, "Ba–Ge": 3.55}, "neighbours": {"Ba1": "4 Ge (2 at 3.55 and 2 at 3.64 Å), 6 Bi (2 at 3.68, 2 at 3.73 and 2 at 3.75 Å) and 4 Ba at 4.29 to 4.50 Å", "Ba2": "8 Bi at 3.54 to 3.81 Å, 2 Ge at 3.57 Å and 1 Ba at 4.29 Å", "Ge": "1 Ge at 2.51 Å, 2 Bi at 2.86 and 3.06 Å and 6 Ba (2 at 3.55, 2 at 3.57 and 2 at 3.64 Å)", "Bi1": "4 Bi at 3.30 Å and 4 Ba at 3.54 Å", "Bi2": "1 Ge at 2.86 Å, 2 Bi at 3.30 and 3.35 Å and 6 Ba (2 at 3.73 and 4 at 3.75 Å)", "Bi3": "1 Ge at 3.06 Å, 2 Bi at 3.15 and 3.30 Å and 6 Ba (2 at 3.68, 2 at 3.70 and 2 at 3.81 Å)"}, "lowest_mixture_of_other_formulas": [{"formula": "Ba2Bi3", "space_group": "Immm", "share_of_atoms": 0.758, "formation_energy_eV_per_atom": -0.952, "structure_is_from": "the Materials Project"}, {"formula": "BaGe2", "space_group": "Pnma", "share_of_atoms": 0.182, "formation_energy_eV_per_atom": -0.644, "structure_is_from": "the Materials Project"}, {"formula": "Ge", "share_of_atoms": 0.061}], "energy_above_that_mixture_meV_per_atom": 56}, "structure": {"cell": {"a": 8.042, "b": 5.051, "c": 9.662, "beta": 95.95}, "sites": [["Ba", "2m", 0.2597, 0, 0.5971], ["Ba", "2m", 0.2813, 0, 0.134], ["Ge", "2n", 0.4282, 0.5, 0.3785], ["Bi", "1b", 0, 0.5, 0], ["Bi", "2n", 0.0706, 0.5, 0.3431], ["Bi", "2n", 0.3642, 0.5, 0.8699]], "relaxed_in": "r²SCAN+rVV10", "before_relaxation": {"source": "a calculated one from the Alexandria database", "space_group": "P2/m", "cell": {"a": 8.095, "b": 5.09, "c": 9.905, "beta": 95.47}, "sites": [["Ba", "2m", 0.2579, 0, 0.5951], ["Ba", "2m", 0.2818, 0, 0.1348], ["Ge", "2n", 0.4309, 0.5, 0.3772], ["Bi", "1b", 0, 0.5, 0], ["Bi", "2n", 0.0737, 0.5, 0.3399], ["Bi", "2n", 0.3652, 0.5, 0.8689]]}}, "notes_on_the_results": {"notes": ["The values with spin–orbit coupling rest on a further run, with no atom moved. All the others leave it out. In our tests on six compounds, our DFT code and VASP differed by 0.01 eV per atom on average in the coupling's effect on the formation energy. The coupling's change in the states at the Fermi level is only rough, above all near a band's edge, since its tetrahedra aren't corrected for the bands' curvature.", "No moments survive from a start with parallel spins."], "on_the_method": {"known_error": "On compounds with a large volume per atom in our tests, it missed measured formation enthalpies by 0.06 eV per atom and volumes by 1.7% on average. Its competing phases and elements may have used any of our builds. Put on one zero, their energies agreed within 0.13 meV per atom in nine of ten, but about one magnetic run in fifty ended in another state."}}, "run_times": {"relaxation_and_ground_state": ["The learned potential PET-MAD, first guess at the structure, which DFT may not use (11 atoms): 13 s on 4 vCPUs (AMD EPYC).", "Our DFT code, r²SCAN+rVV10 single point (11 atoms, 24 k-points, spin-polarised): 25 s on 4 vCPUs (AMD EPYC).", "Our DFT code, r²SCAN+rVV10 single point, 2 runs (11 atoms, 90 k-points, light settings): 9 s and 13 s (spin-polarised) on 16 vCPUs (AMD EPYC).", "Our DFT code, r²SCAN+rVV10 relaxation, 2 runs (11 atoms): 28 s (96 k-points, 11 steps) and 32 s (240 k-points, 7 steps) on 16 vCPUs (AMD EPYC).", "Our DFT code, r²SCAN+rVV10 single point with band energies (11 atoms, 120 k-points, bands at 181 k-points): 20 s on 16 vCPUs (AMD EPYC).", "Our DFT code, r²SCAN+rVV10 single point with density of states (11 atoms, 48 k-points, 384-point k-mesh for the density of states): 19 s on 16 vCPUs (AMD EPYC).", "Our DFT code, r²SCAN+rVV10+SOC single point with density of states (11 atoms, 48 k-points, 384-point k-mesh for the density of states): 50 s on 16 vCPUs (AMD EPYC).", "Together these used 48 vCPU-minutes."]}}